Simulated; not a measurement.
{"material": "amorphous Ge₃₉Sb₂₁Se₂₄S₁₆", "family": "infrared chalcogenide glasses", "design": {"base": "Ge", "second": "Se", "second_percent": 24, "third": "S", "third_percent": 16, "fourth": "Sb", "fourth_percent": 21}, "nominal_atomic_percent": {"Ge": 39.0, "S": 16.0, "Sb": 21.0, "Se": 24.0}, "method": "One cell of this glass, which learned potentials quenched from the melt and DFT then relaxed. One cell's values scatter about the glass's. The melts were cooled under a load, which was chosen to bring six trial glasses near their measured densities. So fast a quench leaves more disorder than a real glass has, and the composition may really crystallise or unmix. VASP then calculated the cells in r²SCAN+rVV10 at one k-point, without spin. A cell counts as relaxed if no force is over 0.15 eV/Å. A learned potential proposes how the ions follow a strain or a field, and directions in which it slides are pinned. That can leave one cell's modulus a fifth too high. The moduli are Voigt's averages, an upper bound. Neighbours are counted within 0.4 Å of the sum of their covalent radii but not across four-membered rings, and their means are over the atoms. The mean bond length averages each kind of bond's median. The formation energy is from the elements' crystals and molecules, whose runs had their own cutoff and k-meshes, with no correction. The electrons' responses are plain r²SCAN's. The spectrum is of independent electrons on a finer mesh, with the empty bands raised by HSE06's shift. Tauc's line is fitted where α is 100,000 to 400,000 per cm. The index is at 1550 nm, from that spectrum alone. The index leaves out the defects' absorption, below the Tauc gap or under 0.25 eV in r²SCAN. A nearly gapless cell's index can be a fifth from the others'.", "check_against_measurements": {"summary": "Against measurements on chalcogenide films and glasses, this method's mean error, and its root-mean-square error in a change, were: density 3% low and 4% (32 cases, and 1 with no value); Young's modulus 14% low and 20% (32 cases); index 7% high and 11% (18 cases); dielectric constant κ 4% high and 24% (8 cases, and 2 with no value); Tauc gap 22% low and 29% (27 cases). Over amorphous materials of all sorts, they were 1% high and 2% for 50 bond lengths, and 1% high and 13% for 53 coordination numbers. Between like materials the Tauc gap did no better than predicting no change. There were too few cases to judge dielectric constant κ. No formation energy or thermal conductivity was compared.", "properties": {"density": {"bar": "met", "least_change_taken_as_resolved": "10%"}, "Young's modulus": {"bar": "missed, with an error in a change of 20%, against a bar of 13% and 44% for predicting no change", "least_change_taken_as_resolved": "22%"}, "refractive index": {"bar": "missed, with an error in a change of 11%, against a bar of 3.5% and 22% for predicting no change", "least_change_taken_as_resolved": "13%"}, "mean bond length": {"bar": "missed, with an error in a change of 2.7% among films, against a bar of 2% and 22% for predicting no change", "least_change_taken_as_resolved": "4%"}, "mean coordination number": {"bar": "missed, with an error in a change of 13% (15% among films), against a bar of 10% and 69% for predicting no change", "least_change_taken_as_resolved": "17%"}}, "failed": {"Tauc gap, between like materials": "an error in a change of 29%, against a bar of 9% and 24% for predicting no change"}}, "atoms_in_the_cell": {"Ge": 40, "S": 16, "Sb": 22, "Se": 25}, "density_g_per_cm3": 4.902, "youngs_modulus_gpa": 37.641, "mean_coordination": 2.99, "mean_bond_length_angstrom": 2.523, "formation_energy_ev_per_atom": -0.076, "refractive_index": 4.231, "tauc_gap_ev": 0.605, "bulk_modulus_gpa": 25.871, "shear_modulus_gpa": 14.967, "hse06_gap_between_levels_at_gamma_ev": 0.738, "failures": ["It gave no response to a field. Its ε∞ was very uneven or far too large, as a level in the gap can make it, and is left out."], "structure_from_the_learned_potential": {"cubic_cell_side_angstrom": 13.973, "positions_angstrom": {"Ge": [[11.72, 2.177, 5.755], [8.395, 13.331, 9.343], [0.255, 13.429, 2.48], [3.714, 6.762, 3.552], [1.16, 7.173, 11.012], [7.798, 1.509, 3.726], [8.075, 4.981, 2.122], [9.09, 9.756, 0.583], [0.148, 13.277, 9.656], [0.299, 4.967, 11.751], [7.532, 12.788, 7.139], [1.483, 13.225, 13.002], [8.599, 2.802, 9.838], [0.505, 3.968, 7.572], [12.626, 9.44, 3.04], [7.223, 1.122, 6.196], [1.236, 6.376, 7.238], [3.147, 7.782, 8.236], [8.426, 4.791, 7.331], [9.226, 9.504, 7.555], [11.563, 7.295, 9.179], [1.168, 8.995, 12.795], [3.725, 13.963, 8.476], [5.033, 1.722, 7.213], [3.937, 0.411, 1.218], [11.843, 7.502, 12.747], [4.827, 3.719, 8.659], [0.847, 3.456, 9.918], [7.904, 11.332, 10.703], [4.936, 5.358, 6.834], [13.959, 1.225, 13.047], [1.335, 1.925, 6.339], [4.796, 9.072, 2.204], [8.965, 11.635, 12.913], [13.701, 1.454, 10.661], [10.755, 0.104, 8.915], [8.276, 8.854, 2.784], [4.601, 11.642, 8.807], [3.238, 3.179, 10.519], [10.562, 7.358, 5.6]], "S": [[6.743, 4.632, 5.736], [8.433, 7.723, 6.467], [9.771, 7.583, 13.828], [11.435, 9.052, 7.547], [7.115, 6.991, 2.289], [3.028, 7.798, 13.699], [13.534, 7.687, 0.149], [6.023, 11.117, 7.178], [0.019, 7.449, 8.984], [6.138, 6.303, 13.032], [3.253, 6.699, 10.24], [5.907, 9.85, 0.317], [3.649, 12.992, 13.458], [8.818, 2.301, 7.411], [10.234, 9.053, 3.982], [11.692, 0.208, 6.858]], "Sb": [[5.565, 2.252, 0.187], [3.644, 2.022, 4.948], [6.025, 3.4, 2.838], [5.001, 8.482, 12.42], [10.451, 2.221, 3.31], [7.843, 13.007, 2.731], [1.857, 9.929, 2.483], [3.62, 4.171, 13.024], [1.154, 11.906, 4.449], [11.79, 6.188, 2.248], [11.345, 0.531, 13.716], [11.522, 3.805, 0.594], [4.953, 12.471, 2.743], [8.151, 13.94, 0.047], [0.118, 5.193, 3.754], [1.386, 13.405, 7.338], [8.345, 6.265, 12.057], [13.963, 7.63, 5.256], [0.926, 3.563, 13.959], [11.661, 11.781, 12.659], [11.484, 13.589, 2.448], [8.774, 3.901, 13.728]], "Se": [[1.903, 6.061, 2.09], [9.814, 5.279, 3.845], [6.489, 9.824, 3.943], [6.887, 4.65, 9.485], [11.818, 5.207, 11.95], [0.464, 11.786, 0.667], [11.861, 9.001, 10.998], [8.234, 9.199, 9.69], [2.417, 8.558, 4.791], [11.383, 1.936, 10.296], [9.38, 11.542, 6.332], [1.85, 1.271, 2.055], [3.125, 5.024, 5.342], [5.55, 11.573, 11.011], [2.697, 10.143, 8.509], [5.271, 7.65, 7.254], [12.624, 11.216, 4.711], [1.369, 11.82, 11.071], [3.508, 0.817, 10.704], [4.146, 13.323, 5.042], [12.0, 12.152, 9.572], [11.24, 10.638, 1.179], [7.133, 0.98, 10.486], [13.75, 1.751, 4.566], [12.125, 4.176, 7.037]]}}, "structure_relaxed_by_dft": {"cubic_cell_side_angstrom": 13.983, "positions_angstrom": {"Ge": [[11.71, 2.168, 5.831], [8.475, 13.262, 9.349], [0.229, 13.566, 2.713], [3.685, 6.844, 3.677], [1.04, 7.314, 10.985], [7.798, 1.507, 3.788], [8.086, 4.911, 2.11], [8.589, 9.677, 0.362], [0.244, 13.263, 9.765], [0.258, 5.06, 11.864], [7.567, 12.793, 7.145], [1.686, 13.346, 13.084], [8.889, 2.878, 9.738], [0.496, 3.97, 7.709], [13.129, 9.484, 2.834], [7.256, 1.118, 6.241], [1.201, 6.336, 7.149], [3.035, 7.816, 8.155], [8.403, 4.864, 7.359], [9.201, 9.434, 7.552], [11.533, 7.353, 9.255], [0.984, 9.384, 12.54], [3.822, 13.976, 8.555], [5.08, 1.724, 7.274], [4.074, 0.5, 1.303], [11.647, 7.554, 12.779], [4.805, 3.718, 8.728], [0.741, 3.448, 10.056], [7.956, 11.289, 10.723], [4.895, 5.34, 6.871], [13.893, 1.142, 13.33], [1.358, 1.985, 6.463], [5.238, 8.254, 1.665], [9.067, 11.638, 12.921], [13.663, 1.39, 10.905], [10.878, 13.745, 8.904], [8.25, 9.028, 2.762], [4.629, 11.624, 8.762], [3.171, 3.168, 10.578], [10.317, 7.328, 5.351]], "S": [[6.729, 4.69, 5.765], [8.265, 7.755, 6.417], [9.528, 7.526, 13.818], [11.396, 8.989, 7.569], [7.184, 6.983, 2.499], [3.184, 9.005, 13.22], [13.382, 7.5, 0.146], [6.032, 11.142, 7.088], [13.946, 7.528, 8.946], [5.931, 6.245, 13.0], [3.169, 6.802, 10.246], [6.311, 9.596, 13.874], [3.82, 12.953, 13.652], [8.916, 2.3, 7.361], [10.106, 9.19, 3.908], [11.822, 0.161, 6.888]], "Sb": [[5.508, 2.452, 0.142], [3.655, 2.026, 5.021], [5.986, 3.423, 2.872], [5.085, 8.37, 11.804], [10.454, 2.163, 3.423], [7.905, 12.973, 2.863], [1.829, 10.122, 2.237], [3.472, 4.25, 13.061], [1.274, 11.806, 4.538], [11.857, 6.51, 2.054], [11.092, 0.464, 0.191], [11.554, 4.056, 0.397], [5.012, 12.478, 2.79], [8.035, 13.836, 0.113], [0.16, 5.259, 3.383], [1.457, 13.501, 7.43], [8.165, 6.145, 12.051], [13.86, 7.56, 5.139], [0.863, 3.546, 0.093], [11.771, 11.863, 13.025], [11.356, 13.416, 2.874], [8.747, 3.795, 13.703]], "Se": [[2.055, 6.265, 1.944], [9.776, 5.251, 3.832], [6.115, 9.651, 3.603], [6.885, 4.636, 9.527], [11.711, 5.222, 11.906], [0.471, 11.995, 0.754], [11.761, 9.1, 11.073], [8.143, 9.151, 9.659], [2.256, 8.613, 4.75], [11.263, 1.337, 10.664], [9.461, 11.531, 6.43], [1.963, 1.338, 2.179], [3.04, 5.054, 5.385], [5.553, 11.491, 10.993], [2.658, 10.205, 8.374], [5.208, 7.648, 7.298], [12.77, 11.054, 4.707], [1.649, 11.84, 11.138], [3.658, 0.835, 10.81], [4.166, 13.376, 5.08], [12.311, 11.894, 9.34], [11.346, 10.39, 1.16], [7.51, 1.037, 10.624], [13.801, 1.857, 4.658], [12.106, 4.105, 7.213]]}}, "run_times": ["melt and quench on a learned NEP in LAMMPS, and an anneal on PET-MAD-S 1.6, 6 runs (97 to 103 atoms): 1,068 to 1,661 s each on 4 vCPUs (AMD EPYC).", "r²SCAN+rVV10 relaxation in VASP, 6 runs (97 to 103 atoms): 311 to 1,408 s each on 16 vCPUs (AMD EPYC, Intel Xeon).", "r²SCAN response to a field in VASP, 4 runs (97 to 103 atoms): 3,297 to 5,682 s each on 16 vCPUs (AMD EPYC).", "r²SCAN+rVV10 elastic constants in VASP, 6 runs (97 to 103 atoms): 854 to 2,780 s each on 16 vCPUs (AMD EPYC).", "HSE06 levels in VASP, 4 runs (97 to 103 atoms): 176 to 284 s each on 16 vCPUs (AMD EPYC).", "r²SCAN optical spectrum in VASP, 4 runs (97 to 103 atoms): 530 to 977 s each on 16 vCPUs (AMD EPYC).", "r²SCAN+rVV10 force constants in VASP, 2 runs (103 atoms): 645 to 769 s each on 16 vCPUs (AMD EPYC)."]}